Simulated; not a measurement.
{"series": "on β-Si₃N₄(0001) with 6.0 NH₂ and 6.0 NH per nm²: first SiCl₄ binds at N–H and loses Cl as HCl; then NH₃ replaces the grafted group's Cl with NH₂, releasing HCl (three times); and in this step MCl₃ binds at the grafted group's N–H and loses Cl as HCl", "what_changes": "the central atom M", "about": "These values are gathered from the members' own records, and the series may have further members that aren't given here. A pair of members is compared in the methods that have both. The methods disagree on it if two put it in opposite orders, each by more than any stated margin, and it's otherwise too close to tell if one is within that margin. Signs are counted likewise. A percentage is null where the mean size is within the margin. Agreement between methods doesn't show that they're right.", "quantities": [{"quantity": "the barrier from the lowest earlier minimum on the surface to the saddle, in eV", "methods_and_checks": ["Plane-wave PAW DFT on slabs in VASP 6.6.1, with no zero-point terms. A learned potential proposed the structures, r²SCAN+rVV10 converged them, and any other method is a single point on those. This sort of step missed our check against measurements. Against 4 measured apparent activation energies, of silanes with silica's OH and of water with Al–CH₃, with zero-point terms added, r²SCAN+rVV10 was off by 0.27 eV on average (31% of their mean size), and too low in 2. On the same structures the error was 0.26 eV (30%) in HSE06-D3(BJ), 0.28 eV (33%) in rev-vdW-DF2, 0.48 eV (56%) in RPBE. Of 5 differences over 0.3 eV between those cases, r²SCAN+rVV10 had the right sign in 3, and was off by 0.45 eV (55%) on average. One reference was measured in supercritical CO₂, and one is our slope through two measured rates. No barrier of a metal precursor, or on a nitride, was checked. As a rough test of energies, one molecule's ligand exchanges in r²SCAN+rVV10 released this share of a whole cycle's measured heat, which includes the film's condensation: 72% for Al₂O₃. These checks, and any counts of repeated searches, are from calculations in our DFT code, another code. On our DFT code's structures for 81 cases, VASP's barriers and energies differed from that code's by a mean 0.016 eV in r²SCAN+rVV10 (1.4% of their mean size), by 0.009 eV or less in HSE06-D3(BJ) and RPBE (under 1%), and by 0.031 eV in rev-vdW-DF2 (3%). In the 38 quickest of 64 cases that were repeated whole, r²SCAN+rVV10's values differed by a median 0.013 eV (1%). But three of those searches ended with another path or site, and had values up to fourfold, or 1.5 eV, apart. RPBE has no dispersion term, so can put a state that dispersion binds, as it does a large adsorbed molecule, far too high. The methods' agreement is therefore also counted without it. A value “on a cluster” is a hybrid's on the slab, corrected to the named method on a cluster that is cut from it, and so isn't independent of that hybrid's."], "members": [{"member": "Al (monomer)", "r²SCAN+rVV10": 0.82, "CCSD(T) on a cluster": 0.92, "HSE06-D3(BJ)": 0.8, "rev-vdW-DF2": 0.83, "RPBE": 0.89, "ωB97M-V on a cluster": 0.88}, {"member": "B", "note": "Its own record lists a doubt. Its largest rise ends at a product far above its lowest.", "r²SCAN+rVV10": 0.96, "CCSD(T) on a cluster": 1.12, "HSE06-D3(BJ)": 1.04, "rev-vdW-DF2": 0.97, "RPBE": 0.91, "ωB97M-V on a cluster": 1.12}], "agreement": {"margin": 0.03, "all methods but CCSD(T) on a cluster and RPBE and ωB97M-V on a cluster": {"on_each_member's_sign": {"agree": 2, "disagree": 0}, "on_each_pair's_order": {"agree": 1, "disagree": 0}}, "all methods": {"on_each_member's_sign": {"agree": 2, "disagree": 0}, "on_each_pair's_order": {"agree": 0, "disagree": 0, "too_close_to_tell": 1}}, "HSE06-D3(BJ) against r²SCAN+rVV10": {"on_each_member's_sign": {"agree": 2, "disagree": 0}, "on_each_pair's_order": {"agree": 1, "disagree": 0}, "mean_difference": 0.03, "mean_absolute_difference_as_percent_of_the_mean_size": 5.6, "mean_absolute_difference_in_changes_between_members_as_percent_of_their_mean_size": 71.4}, "rev-vdW-DF2 against r²SCAN+rVV10": {"on_each_member's_sign": {"agree": 2, "disagree": 0}, "on_each_pair's_order": {"agree": 1, "disagree": 0}, "mean_difference": 0.01, "mean_absolute_difference_as_percent_of_the_mean_size": 1.1, "mean_absolute_difference_in_changes_between_members_as_percent_of_their_mean_size": 0.0}, "CCSD(T) on a cluster against r²SCAN+rVV10": {"on_each_member's_sign": {"agree": 2, "disagree": 0}, "on_each_pair's_order": {"agree": 1, "disagree": 0}, "mean_difference": 0.13, "mean_absolute_difference_as_percent_of_the_mean_size": 14.6, "mean_absolute_difference_in_changes_between_members_as_percent_of_their_mean_size": 42.9}, "RPBE against r²SCAN+rVV10": {"on_each_member's_sign": {"agree": 2, "disagree": 0}, "on_each_pair's_order": {"agree": 0, "disagree": 0, "too_close_to_tell": 1}, "mean_difference": 0.01, "mean_absolute_difference_as_percent_of_the_mean_size": 6.7, "mean_absolute_difference_in_changes_between_members_as_percent_of_their_mean_size": 85.7}, "ωB97M-V on a cluster against r²SCAN+rVV10": {"on_each_member's_sign": {"agree": 2, "disagree": 0}, "on_each_pair's_order": {"agree": 1, "disagree": 0}, "mean_difference": 0.11, "mean_absolute_difference_as_percent_of_the_mean_size": 12.4, "mean_absolute_difference_in_changes_between_members_as_percent_of_their_mean_size": 71.4}}}, {"quantity": "the largest rise on the whole way from the reactants to the products, any desorption included, in eV", "methods_and_checks": ["Plane-wave PAW DFT on slabs in VASP 6.6.1, with no zero-point terms. A learned potential proposed the structures, r²SCAN+rVV10 converged them, and any other method is a single point on those. This sort of step missed our check against measurements. Against 4 measured apparent activation energies, of silanes with silica's OH and of water with Al–CH₃, with zero-point terms added, r²SCAN+rVV10 was off by 0.27 eV on average (31% of their mean size), and too low in 2. On the same structures the error was 0.26 eV (30%) in HSE06-D3(BJ), 0.28 eV (33%) in rev-vdW-DF2, 0.48 eV (56%) in RPBE. Of 5 differences over 0.3 eV between those cases, r²SCAN+rVV10 had the right sign in 3, and was off by 0.45 eV (55%) on average. One reference was measured in supercritical CO₂, and one is our slope through two measured rates. No barrier of a metal precursor, or on a nitride, was checked. As a rough test of energies, one molecule's ligand exchanges in r²SCAN+rVV10 released this share of a whole cycle's measured heat, which includes the film's condensation: 72% for Al₂O₃. These checks, and any counts of repeated searches, are from calculations in our DFT code, another code. On our DFT code's structures for 81 cases, VASP's barriers and energies differed from that code's by a mean 0.016 eV in r²SCAN+rVV10 (1.4% of their mean size), by 0.009 eV or less in HSE06-D3(BJ) and RPBE (under 1%), and by 0.031 eV in rev-vdW-DF2 (3%). In the 38 quickest of 64 cases that were repeated whole, r²SCAN+rVV10's values differed by a median 0.013 eV (1%). But three of those searches ended with another path or site, and had values up to fourfold, or 1.5 eV, apart. RPBE has no dispersion term, so can put a state that dispersion binds, as it does a large adsorbed molecule, far too high. The methods' agreement is therefore also counted without it. A value “on a cluster” is a hybrid's on the slab, corrected to the named method on a cluster that is cut from it, and so isn't independent of that hybrid's."], "members": [{"member": "Al (monomer)", "r²SCAN+rVV10": 1.17, "CCSD(T) on a cluster": 1.05, "HSE06-D3(BJ)": 1.11, "rev-vdW-DF2": 1.11, "RPBE": 0.89, "ωB97M-V on a cluster": 1.07}, {"member": "B", "note": "Its own record lists a doubt. Its largest rise ends at a product far above its lowest.", "r²SCAN+rVV10": 1.16, "CCSD(T) on a cluster": 1.12, "HSE06-D3(BJ)": 1.18, "rev-vdW-DF2": 1.11, "RPBE": 0.91, "ωB97M-V on a cluster": 1.13}], "agreement": {"margin": 0.03, "all methods but CCSD(T) on a cluster and RPBE and ωB97M-V on a cluster": {"on_each_member's_sign": {"agree": 2, "disagree": 0}, "on_each_pair's_order": {"agree": 0, "disagree": 0, "too_close_to_tell": 1}}, "all methods": {"on_each_member's_sign": {"agree": 2, "disagree": 0}, "on_each_pair's_order": {"agree": 0, "disagree": 0, "too_close_to_tell": 1}}, "HSE06-D3(BJ) against r²SCAN+rVV10": {"on_each_member's_sign": {"agree": 2, "disagree": 0}, "on_each_pair's_order": {"agree": 0, "disagree": 0, "too_close_to_tell": 1}, "mean_difference": -0.02, "mean_absolute_difference_as_percent_of_the_mean_size": 3.4, "mean_absolute_difference_in_changes_between_members_as_percent_of_their_mean_size": null}, "rev-vdW-DF2 against r²SCAN+rVV10": {"on_each_member's_sign": {"agree": 2, "disagree": 0}, "on_each_pair's_order": {"agree": 0, "disagree": 0, "too_close_to_tell": 1}, "mean_difference": -0.055, "mean_absolute_difference_as_percent_of_the_mean_size": 4.7, "mean_absolute_difference_in_changes_between_members_as_percent_of_their_mean_size": null}, "CCSD(T) on a cluster against r²SCAN+rVV10": {"on_each_member's_sign": {"agree": 2, "disagree": 0}, "on_each_pair's_order": {"agree": 0, "disagree": 0, "too_close_to_tell": 1}, "mean_difference": -0.08, "mean_absolute_difference_as_percent_of_the_mean_size": 6.9, "mean_absolute_difference_in_changes_between_members_as_percent_of_their_mean_size": null}, "RPBE against r²SCAN+rVV10": {"on_each_member's_sign": {"agree": 2, "disagree": 0}, "on_each_pair's_order": {"agree": 0, "disagree": 0, "too_close_to_tell": 1}, "mean_difference": -0.265, "mean_absolute_difference_as_percent_of_the_mean_size": 22.7, "mean_absolute_difference_in_changes_between_members_as_percent_of_their_mean_size": null}, "ωB97M-V on a cluster against r²SCAN+rVV10": {"on_each_member's_sign": {"agree": 2, "disagree": 0}, "on_each_pair's_order": {"agree": 0, "disagree": 0, "too_close_to_tell": 1}, "mean_difference": -0.065, "mean_absolute_difference_as_percent_of_the_mean_size": 5.6, "mean_absolute_difference_in_changes_between_members_as_percent_of_their_mean_size": null}}}, {"quantity": "the saddle's energy from the gas, in eV", "methods_and_checks": ["Plane-wave PAW DFT on slabs in VASP 6.6.1, with no zero-point terms. A learned potential proposed the structures, r²SCAN+rVV10 converged them, and any other method is a single point on those. This sort of step missed our check against measurements. Against 4 measured apparent activation energies, of silanes with silica's OH and of water with Al–CH₃, with zero-point terms added, r²SCAN+rVV10 was off by 0.27 eV on average (31% of their mean size), and too low in 2. On the same structures the error was 0.26 eV (30%) in HSE06-D3(BJ), 0.28 eV (33%) in rev-vdW-DF2, 0.48 eV (56%) in RPBE. Of 5 differences over 0.3 eV between those cases, r²SCAN+rVV10 had the right sign in 3, and was off by 0.45 eV (55%) on average. One reference was measured in supercritical CO₂, and one is our slope through two measured rates. No barrier of a metal precursor, or on a nitride, was checked. As a rough test of energies, one molecule's ligand exchanges in r²SCAN+rVV10 released this share of a whole cycle's measured heat, which includes the film's condensation: 72% for Al₂O₃. These checks, and any counts of repeated searches, are from calculations in our DFT code, another code. On our DFT code's structures for 81 cases, VASP's barriers and energies differed from that code's by a mean 0.016 eV in r²SCAN+rVV10 (1.4% of their mean size), by 0.009 eV or less in HSE06-D3(BJ) and RPBE (under 1%), and by 0.031 eV in rev-vdW-DF2 (3%). In the 38 quickest of 64 cases that were repeated whole, r²SCAN+rVV10's values differed by a median 0.013 eV (1%). But three of those searches ended with another path or site, and had values up to fourfold, or 1.5 eV, apart. RPBE has no dispersion term, so can put a state that dispersion binds, as it does a large adsorbed molecule, far too high. The methods' agreement is therefore also counted without it. A value “on a cluster” is a hybrid's on the slab, corrected to the named method on a cluster that is cut from it, and so isn't independent of that hybrid's."], "members": [{"member": "Al (monomer)", "r²SCAN+rVV10": -1.66, "CCSD(T) on a cluster": -1.6, "HSE06-D3(BJ)": -1.76, "rev-vdW-DF2": -1.49, "RPBE": -0.48, "ωB97M-V on a cluster": -1.64}, {"member": "B", "note": "Its own record lists a doubt. Its largest rise ends at a product far above its lowest.", "r²SCAN+rVV10": -0.81, "CCSD(T) on a cluster": -0.7, "HSE06-D3(BJ)": -0.82, "rev-vdW-DF2": -0.73, "RPBE": 0.2, "ωB97M-V on a cluster": -0.72}], "agreement": {"margin": 0.03, "all methods but CCSD(T) on a cluster and RPBE and ωB97M-V on a cluster": {"on_each_member's_sign": {"agree": 2, "disagree": 0}, "on_each_pair's_order": {"agree": 1, "disagree": 0}}, "all methods": {"on_each_member's_sign": {"agree": 1, "disagree": 1}, "on_each_pair's_order": {"agree": 1, "disagree": 0}}, "HSE06-D3(BJ) against r²SCAN+rVV10": {"on_each_member's_sign": {"agree": 2, "disagree": 0}, "on_each_pair's_order": {"agree": 1, "disagree": 0}, "mean_difference": -0.055, "mean_absolute_difference_as_percent_of_the_mean_size": 4.5, "mean_absolute_difference_in_changes_between_members_as_percent_of_their_mean_size": 10.6}, "rev-vdW-DF2 against r²SCAN+rVV10": {"on_each_member's_sign": {"agree": 2, "disagree": 0}, "on_each_pair's_order": {"agree": 1, "disagree": 0}, "mean_difference": 0.125, "mean_absolute_difference_as_percent_of_the_mean_size": 10.1, "mean_absolute_difference_in_changes_between_members_as_percent_of_their_mean_size": 10.6}, "CCSD(T) on a cluster against r²SCAN+rVV10": {"on_each_member's_sign": {"agree": 2, "disagree": 0}, "on_each_pair's_order": {"agree": 1, "disagree": 0}, "mean_difference": 0.085, "mean_absolute_difference_as_percent_of_the_mean_size": 6.9, "mean_absolute_difference_in_changes_between_members_as_percent_of_their_mean_size": 5.9}, "RPBE against r²SCAN+rVV10": {"on_each_member's_sign": {"agree": 1, "disagree": 1}, "on_each_pair's_order": {"agree": 1, "disagree": 0}, "mean_difference": 1.09, "mean_absolute_difference_as_percent_of_the_mean_size": 88.7, "mean_absolute_difference_in_changes_between_members_as_percent_of_their_mean_size": 20.0}, "ωB97M-V on a cluster against r²SCAN+rVV10": {"on_each_member's_sign": {"agree": 2, "disagree": 0}, "on_each_pair's_order": {"agree": 1, "disagree": 0}, "mean_difference": 0.055, "mean_absolute_difference_as_percent_of_the_mean_size": 4.5, "mean_absolute_difference_in_changes_between_members_as_percent_of_their_mean_size": 8.2}}}, {"quantity": "the adsorption energy, in eV", "methods_and_checks": ["Plane-wave PAW DFT on slabs in VASP 6.6.1, with no zero-point terms. A learned potential proposed the structures, r²SCAN+rVV10 converged them, and any other method is a single point on those. This sort of step missed our check against measurements. Against 4 measured apparent activation energies, of silanes with silica's OH and of water with Al–CH₃, with zero-point terms added, r²SCAN+rVV10 was off by 0.27 eV on average (31% of their mean size), and too low in 2. On the same structures the error was 0.26 eV (30%) in HSE06-D3(BJ), 0.28 eV (33%) in rev-vdW-DF2, 0.48 eV (56%) in RPBE. Of 5 differences over 0.3 eV between those cases, r²SCAN+rVV10 had the right sign in 3, and was off by 0.45 eV (55%) on average. One reference was measured in supercritical CO₂, and one is our slope through two measured rates. No barrier of a metal precursor, or on a nitride, was checked. As a rough test of energies, one molecule's ligand exchanges in r²SCAN+rVV10 released this share of a whole cycle's measured heat, which includes the film's condensation: 72% for Al₂O₃. These checks, and any counts of repeated searches, are from calculations in our DFT code, another code. On our DFT code's structures for 81 cases, VASP's barriers and energies differed from that code's by a mean 0.016 eV in r²SCAN+rVV10 (1.4% of their mean size), by 0.009 eV or less in HSE06-D3(BJ) and RPBE (under 1%), and by 0.031 eV in rev-vdW-DF2 (3%). In the 38 quickest of 64 cases that were repeated whole, r²SCAN+rVV10's values differed by a median 0.013 eV (1%). But three of those searches ended with another path or site, and had values up to fourfold, or 1.5 eV, apart. RPBE has no dispersion term, so can put a state that dispersion binds, as it does a large adsorbed molecule, far too high. The methods' agreement is therefore also counted without it. A value “on a cluster” is a hybrid's on the slab, corrected to the named method on a cluster that is cut from it, and so isn't independent of that hybrid's."], "members": [{"member": "Al (monomer)", "r²SCAN+rVV10": -2.48, "CCSD(T) on a cluster": -2.52, "HSE06-D3(BJ)": -2.56, "rev-vdW-DF2": -2.31, "RPBE": -1.37, "ωB97M-V on a cluster": -2.52}, {"member": "B", "note": "Its own record lists a doubt. Its largest rise ends at a product far above its lowest.", "r²SCAN+rVV10": -1.78, "CCSD(T) on a cluster": -1.82, "HSE06-D3(BJ)": -1.86, "rev-vdW-DF2": -1.7, "RPBE": -0.71, "ωB97M-V on a cluster": -1.84}], "agreement": {"margin": 0.03, "all methods but CCSD(T) on a cluster and RPBE and ωB97M-V on a cluster": {"on_each_member's_sign": {"agree": 2, "disagree": 0}, "on_each_pair's_order": {"agree": 1, "disagree": 0}}, "all methods": {"on_each_member's_sign": {"agree": 2, "disagree": 0}, "on_each_pair's_order": {"agree": 1, "disagree": 0}}, "HSE06-D3(BJ) against r²SCAN+rVV10": {"on_each_member's_sign": {"agree": 2, "disagree": 0}, "on_each_pair's_order": {"agree": 1, "disagree": 0}, "mean_difference": -0.08, "mean_absolute_difference_as_percent_of_the_mean_size": 3.8, "mean_absolute_difference_in_changes_between_members_as_percent_of_their_mean_size": 0.0}, "rev-vdW-DF2 against r²SCAN+rVV10": {"on_each_member's_sign": {"agree": 2, "disagree": 0}, "on_each_pair's_order": {"agree": 1, "disagree": 0}, "mean_difference": 0.125, "mean_absolute_difference_as_percent_of_the_mean_size": 5.9, "mean_absolute_difference_in_changes_between_members_as_percent_of_their_mean_size": 12.9}, "CCSD(T) on a cluster against r²SCAN+rVV10": {"on_each_member's_sign": {"agree": 2, "disagree": 0}, "on_each_pair's_order": {"agree": 1, "disagree": 0}, "mean_difference": -0.04, "mean_absolute_difference_as_percent_of_the_mean_size": 1.9, "mean_absolute_difference_in_changes_between_members_as_percent_of_their_mean_size": 0.0}, "RPBE against r²SCAN+rVV10": {"on_each_member's_sign": {"agree": 2, "disagree": 0}, "on_each_pair's_order": {"agree": 1, "disagree": 0}, "mean_difference": 1.09, "mean_absolute_difference_as_percent_of_the_mean_size": 51.2, "mean_absolute_difference_in_changes_between_members_as_percent_of_their_mean_size": 5.7}, "ωB97M-V on a cluster against r²SCAN+rVV10": {"on_each_member's_sign": {"agree": 2, "disagree": 0}, "on_each_pair's_order": {"agree": 1, "disagree": 0}, "mean_difference": -0.05, "mean_absolute_difference_as_percent_of_the_mean_size": 2.3, "mean_absolute_difference_in_changes_between_members_as_percent_of_their_mean_size": 2.9}}}, {"quantity": "the reaction energy, in eV", "methods_and_checks": ["Plane-wave PAW DFT on slabs in VASP 6.6.1, with no zero-point terms. A learned potential proposed the structures, r²SCAN+rVV10 converged them, and any other method is a single point on those. This sort of step missed our check against measurements. Against 4 measured apparent activation energies, of silanes with silica's OH and of water with Al–CH₃, with zero-point terms added, r²SCAN+rVV10 was off by 0.27 eV on average (31% of their mean size), and too low in 2. On the same structures the error was 0.26 eV (30%) in HSE06-D3(BJ), 0.28 eV (33%) in rev-vdW-DF2, 0.48 eV (56%) in RPBE. Of 5 differences over 0.3 eV between those cases, r²SCAN+rVV10 had the right sign in 3, and was off by 0.45 eV (55%) on average. One reference was measured in supercritical CO₂, and one is our slope through two measured rates. No barrier of a metal precursor, or on a nitride, was checked. As a rough test of energies, one molecule's ligand exchanges in r²SCAN+rVV10 released this share of a whole cycle's measured heat, which includes the film's condensation: 72% for Al₂O₃. These checks, and any counts of repeated searches, are from calculations in our DFT code, another code. On our DFT code's structures for 81 cases, VASP's barriers and energies differed from that code's by a mean 0.016 eV in r²SCAN+rVV10 (1.4% of their mean size), by 0.009 eV or less in HSE06-D3(BJ) and RPBE (under 1%), and by 0.031 eV in rev-vdW-DF2 (3%). In the 38 quickest of 64 cases that were repeated whole, r²SCAN+rVV10's values differed by a median 0.013 eV (1%). But three of those searches ended with another path or site, and had values up to fourfold, or 1.5 eV, apart. RPBE has no dispersion term, so can put a state that dispersion binds, as it does a large adsorbed molecule, far too high. The methods' agreement is therefore also counted without it. A value “on a cluster” is a hybrid's on the slab, corrected to the named method on a cluster that is cut from it, and so isn't independent of that hybrid's."], "members": [{"member": "Al (monomer)", "r²SCAN+rVV10": -1.32, "CCSD(T) on a cluster": -1.47, "HSE06-D3(BJ)": -1.45, "rev-vdW-DF2": -1.21, "RPBE": -0.58, "ωB97M-V on a cluster": -1.45}, {"member": "B", "note": "Its own record lists a doubt. Its largest rise ends at a product far above its lowest.", "r²SCAN+rVV10": -1.12, "HSE06-D3(BJ)": -1.26, "rev-vdW-DF2": -1.09, "RPBE": -0.36}], "agreement": {"margin": 0.03, "all methods but CCSD(T) on a cluster and RPBE and ωB97M-V on a cluster": {"on_each_member's_sign": {"agree": 2, "disagree": 0}, "on_each_pair's_order": {"agree": 1, "disagree": 0}}, "all methods": {"on_each_member's_sign": {"agree": 2, "disagree": 0}, "on_each_pair's_order": {"agree": 1, "disagree": 0}}, "HSE06-D3(BJ) against r²SCAN+rVV10": {"on_each_member's_sign": {"agree": 2, "disagree": 0}, "on_each_pair's_order": {"agree": 1, "disagree": 0}, "mean_difference": -0.135, "mean_absolute_difference_as_percent_of_the_mean_size": 11.1, "mean_absolute_difference_in_changes_between_members_as_percent_of_their_mean_size": 5.0}, "rev-vdW-DF2 against r²SCAN+rVV10": {"on_each_member's_sign": {"agree": 2, "disagree": 0}, "on_each_pair's_order": {"agree": 1, "disagree": 0}, "mean_difference": 0.07, "mean_absolute_difference_as_percent_of_the_mean_size": 5.7, "mean_absolute_difference_in_changes_between_members_as_percent_of_their_mean_size": 40.0}, "RPBE against r²SCAN+rVV10": {"on_each_member's_sign": {"agree": 2, "disagree": 0}, "on_each_pair's_order": {"agree": 1, "disagree": 0}, "mean_difference": 0.75, "mean_absolute_difference_as_percent_of_the_mean_size": 61.5, "mean_absolute_difference_in_changes_between_members_as_percent_of_their_mean_size": 10.0}}}]}